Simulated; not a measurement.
{"formula": "Li2TaNbO6", "space_group": "P4mm", "property": "point defect", "of": {"defect": "O vacancy", "site": ["O", "1a", 0, 0, 0.7101]}, "method": {"name": "r²SCAN supercell at one k-point, searched from several starting structures in PBEsol, corrected for its size, and set against HSE06's band edges", "program": "VASP 6.6.1, with our DFT code for the band edges and the permittivity, and pydefect 0.10.1 for the correction", "known_error": "Seven anion vacancies' levels were 0.6 eV from measured ones on average; formation energies were 0.5 eV off for Schottky and Frenkel pairs, nearly all in halides, and a like calculation of neutral oxygen vacancies was 0.8 eV off."}, "notes": ["In such a compound of Nb and Ta, HSE06's gap may be too wide as well as too narrow, and the levels' depths err with it. The edges' error also passes into the formation energies of charged states, and of those with a shallow or localised carrier.", "The remaining notes are on the crystal's structure and ground state.", "The gap in r²SCAN is typically 20 to 30% too narrow, by our tests."], "caution": "Some of these results are doubtful; see the notes after them.", "structure": {"cell": {"a": 5.526, "c": 4.07}, "sites": [["Li", "2c", 0.5, 0, 0], ["Ta", "1a", 0, 0, 0.2643], ["Nb", "1b", 0.5, 0.5, 0.2705], ["O", "1a", 0, 0, 0.7101], ["O", "1b", 0.5, 0.5, 0.7084], ["O", "4d", 0.25, 0.25, 0.1854]], "relaxed_in": "r²SCAN", "starting_structure": "a calculated one from the Alexandria database"}, "values": {"host_band_gap_eV": 3.54, "stable_charges": [2, 1, 0], "further_charges_may_be_stable": true, "transition_levels": [{"charges": "+2/+1", "above_valence_band_eV": 3.5, "below_conduction_band_eV": 0.04, "kind": "shallow donor"}, {"charges": "+1/0", "above_valence_band_eV": 3.53, "below_conduction_band_eV": 0.01, "kind": "shallow donor"}], "formation_energy_with_fermi_level_at_valence_band_top_eV": {"+2": -5.55, "+1": -2.05, "0": 1.49}, "formation_energy_with_fermi_level_in_mid_gap_eV": -2.01, "growth_for_these_energies": {"favours_the_defect": "most", "chemical_potentials_from_elements_at_0_K_eV": {"O": -3.55}, "in_equilibrium_with": ["the phases into which the crystal would decompose, in its place", "solid LiNbO₃ from the Materials Project", "solid LiNbO₂ from the Materials Project"]}, "opposite_growth": {"chemical_potentials_from_elements_at_0_K_eV": {"O": -1.1}, "in_equilibrium_with": ["the phases into which the crystal would decompose, in its place", "O₂ gas at 1000 K and 1 bar"], "adds_to_formation_energy_eV": 2.45}}, "ground_state": {"method": "r²SCAN", "program": "our DFT code", "energy_above_hull_meV_per_atom": 91, "magnetic_order": "none"}, "notes_on_the_results": {"notes": ["The perfect crystal gains by a distortion that a defect or a carrier set off in another calculation, so it is probably unstable at 0 K, and these numbers are for the undistorted form.", "Charges from +2 to 0 were calculated, in a supercell of 80 atoms whose images lie 11.1 Å apart. There, at one mean-value k-point, away from Γ, VASP relaxed eight defect structures with PBEsol, and then, with r²SCAN, the best at each charge that the defect held. A relaxation stops, often at its first step in the second functional, once it is predicted to gain under 4 meV more in the first or 8 meV in the second, and that gain is counted. One that runs out of steps may have up to 50 meV left. The size correction (after Kumagai and Oba) uses a static permittivity of 12 to 40 by axis. Of three sites it is on the one that is lowest at a charge of +2, by 0.09 and 0.85 eV in PBEsol. Its other charges were started only there, and on another site its levels may differ.", "Aligned by the mean electrostatic potential, HSE06's valence-band top lies 0.72 eV below r²SCAN's, and its conduction-band bottom 0.32 eV above r²SCAN's, whose gap is 2.51 eV with the supercell's settings. These values leave out spin–orbit coupling, which hardly changes the ground state's gap. Unless it is said below, a deep level stays put while those edges move, so its depth changes by that edge's shift.", "The level (+2/+1) is shallow: no deeper state of its electron was found by a search that began in PBEsol, and a hydrogen-like model with a calculated band mass of 0.51 free-electron masses binds it by roughly 0.04 eV. The level (+1/0) is shallow: no deeper state of its electron was found by a search that began in PBEsol, and a hydrogen-like model with a calculated band mass of 0.51 free-electron masses binds it by under 0.01 eV.", "At a charge of +2, its nearest Ta (at first 1.81 Å away) moves about 0.65 Å outwards.", "These energies put the crystal 91 meV per atom above its competing phases of other formulas, so it is taken as level with them, which narrows the chemical potentials' range or fixes them.", "No run was made at a negative charge, since the search stops where PBEsol shows no level of the defect's own for more electrons, so such a state isn't ruled out.", "O₂ is taken as no richer than at 1000 K and 1 bar, and all else is at 0 K. With the Fermi level less than 2.77 eV above the valence-band top its energy is below zero, so it would form until it had pushed the Fermi level back. No growth is in equilibrium with so unstable a crystal. Its own atoms' chemical potentials are on average 0.09 eV higher than those that are used, and one element's may be many times that, which would shift the formation energies, but not the levels."]}, "run_times": {"this_property": ["Our DFT code, r²SCAN single point (10 atoms, 72 k-points): 7 s on 4 vCPUs (AMD EPYC).", "Our DFT code, HSE06 single point with band energies (10 atoms, 64 k-points, bands at 2 k-points): 29 s on 16 vCPUs (AMD EPYC).", "Our DFT code, r²SCAN single point with band energies (10 atoms, 224 k-points, bands at 4 k-points): 12 s on 4 vCPUs (AMD EPYC).", "Our DFT code, r²SCAN DFPT Γ-point phonons, permittivity and Born charges with their ground state (10 atoms, 175 k-points, further k-points of its own for the field's response): 22 s on 16 vCPUs (AMD EPYC).", "pydefect, finite-size charge corrections, 8 runs: 2 to 3 s each on 4 vCPUs, summing to 19 s.", "Its runs, timed or not, include those on the perfect crystal, and any on an element, but not those behind its hull of competing phases."]}}